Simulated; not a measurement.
{"formula": "MnSe", "space_group": "P6_3mc", "property": "magnetocrystalline anisotropy and orbital moments", "method": {"name": "r²SCAN with spin–orbit coupling, in the projected form, by second variation, without the spins' canting", "program": "dft", "known_error": "On insulators with first-row d³ or high-spin d⁵ ions in our tests, it missed the measured anisotropy by up to 0.35 meV per magnetic atom. On eight of those in the DFT code, second variation missed by up to 0.13 meV, which was half of that crystal's measured value, and gave the wrong sign for one with a tiny anisotropy. r²SCAN has no unique form for spins that can tilt. On 60 random magnets with small cells, in the DFT code but with older PAW data and coarser k-meshes, the spin–orbit part in its multicollinear form, which we trust less, differed from the projected form's by a median of 21%, and had the other sign for 6."}, "notes": ["These values belong to the calculated collinear order, which may well not be the real one, and another order would have others.", "The anisotropy is for 0 K, and includes the dipolar energy. We haven't tested the orbital moments against measurements.", "The remaining notes are on the crystal's structure and ground state.", "r²SCAN can choose the wrong magnetic order, or give one to a crystal that really has none."], "caution": "The crystal's structure or ground state is in some doubt; see the notes after the results.", "values": {"anisotropy_constant_MJ_per_m3": 0.021, "anisotropy_energy_meV_per_magnetic_atom": 0.0067, "easy_axis": "a", "hard_axis": "[120]", "direction_is_clear_of_the_known_error": false, "orbital_moments_μB": {"spins along a": {"Mn": 0.012}, "spins along c": {"Mn": 0.012}}}, "structure": {"cell": {"a": 4.132, "c": 6.769}, "sites": [["Mn", "2b", "1/3", "2/3", 0], ["Se", "2b", "1/3", "2/3", 0.3745]], "relaxed_in": "r²SCAN", "starting_structure": "a measured one from the Crystallography Open Database"}, "ground_state": {"method": "r²SCAN", "program": "dft", "energy_above_hull_meV_per_atom": 0, "magnetic_order": "antiferromagnetic"}, "notes_on_the_results": {"notes": ["In the calculated order, spins are opposed in 2/3 of the Mn–Mn pairs at 4.14 Å and in none at 5.85 Å. The real crystal's pattern can be another.", "Spin–orbit coupling is added to the collinear state by second variation. In r²SCAN the spin moments within atomic spheres are Mn ±4.26 μB. Without spin–orbit coupling, and on a rough k-mesh, the gap is about 2.4 eV.", "The easiest direction comes out as a. Spins along c cost 0.0067 meV per magnetic atom more, and along [120], the hardest, 0.0304. The barrier between the first two is K = 0.0215 MJ/m³, to within about 0.0015 from the k-points and their smearing. K is less than semilocal functionals usually miss by in an insulator, so which direction is easier isn't settled. The order has less symmetry than the crystal, and this is for the domain whose spins are reversed by the shortest step along [110] and kept by that along a.", "In meV per magnetic atom, the energy along c less that along a is made of −0.0120 from spin–orbit coupling in second variation and +0.0187 from the dipolar fields between the atoms (without a sample's shape). Half the change in each element's spin–orbit energy is Mn −0.0115, Se −0.0003. That splits what two elements cause together equally between them, and would add up to the first part if second order were exact.", "Orbital moments are means over a site's atoms, projected on orthogonalised (Löwdin) atomic orbitals, in second variation, and positive where parallel to the atom's spin.", "The dipolar part is summed over the spin density of the run without spin–orbit coupling. It leaves out each atom's field on itself, taking an atom to be all the points that lie nearest to it. With touching spheres as the atoms, it would be +0.0180 meV per magnetic atom, in place of +0.0187.", "In its projected form, r²SCAN sees the spin density only along the direction that is being tested, so a tilt of the spins away from that direction has no exchange field. Symmetry lets the spins cant when they lie along some of these directions. The projected form leaves out the energy of that canting, which can exceed the whole anisotropy, and reverse its sign. Second variation in the multicollinear form, which includes canting but can also give an ion a false anisotropy, above all one of spin ½, would make the whole energy along c less that along a −0.0208 meV per magnetic atom, in place of +0.0067, and c the easiest direction.", "The finest k-mesh has 432 points, with a smearing of 0.05 eV. The directions are compared by their free energies at that smearing. The PAW data and the cutoff, of 528 eV, are the defaults of the DFT code.", "The remaining notes are on the crystal's structure and ground state.", "In its magnetic order, a distortion strains the crystal by up to 0.5%, which is averaged out in the structure that is given.", "Without a U, the gap in r²SCAN of a compound with moments on an open d shell can be several times too narrow."]}, "run_times": {"this_property": ["r²SCAN single point (8 atoms, 54 k-points, spin-polarised): 12 s on 4 vCPUs (Intel Xeon).", "NumPy and SciPy, dipolar sum over the spin density: 3 s on 4 vCPUs (Intel Xeon).", "r²SCAN single point with force-theorem magnetic anisotropy, continued from the converged state, 2 runs (8 atoms, 54 k-points, 432-point k-mesh for the non-self-consistent bands, spin-polarised): 2.6 to 3.4 min each on 4 vCPUs (Intel Xeon).", "Together these used 25 vCPU-minutes."]}}